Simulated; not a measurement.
{"formula": "CaSn2Se3", "space_group": "P-3m1", "property": "band gap under pressure", "method": {"name": "r²SCAN+rVV10, from cells of slightly less and more volume with the shape and atoms relaxed, at 0 K", "program": "dft", "known_error": "In our tests of r²SCAN on nine mostly stiff crystals without moments, the gap's dE/d ln V was on average 1.0 eV from the measured one and its dE/dP 7 meV per GPa, though a soft crystal's error per GPa can be many times that."}, "notes": ["The slopes leave out spin–orbit coupling, which can change them."], "caution": "The crystal's structure or ground state is in some doubt; see the notes after the results.", "values": {"gap_slope_with_pressure_meV_per_GPa": -45.3, "gap_slope_with_log_volume_eV": 2.48, "least_direct_gap_slope_with_log_volume_eV": 2.48, "hydrostatic_bulk_modulus_GPa": 54.8}, "structure": {"cell": {"a": 4.227, "c": 10.434}, "sites": [["Ca", "1a", 0, 0, 0], ["Sn", "2d", "1/3", "2/3", 0.333], ["Se", "1b", 0, 0, 0.5], ["Se", "2d", "1/3", "2/3", 0.8387]], "relaxed_in": "r²SCAN+rVV10", "starting_structure": "a calculated one from the Open Quantum Materials Database"}, "ground_state": {"method": "r²SCAN+rVV10", "program": "dft", "energy_above_hull_meV_per_atom": 69, "band_gap_eV": 0.47, "band_gap_with_spin_orbit_eV": 0.41, "magnetic_order": "none"}, "notes_on_the_results": {"notes": ["With 2% less and more volume (steps of 0.02 in ln V), and the shape and atoms relaxed, the pressure changes by +1.14 and −1.05 GPa, which is a bulk modulus of 54.8 GPa. Each 1% of volume changes a by 0.35% and c by 0.30%.", "The r²SCAN+rVV10 gap changes by −51 meV when squeezed and by +49 meV when stretched, so dE/d ln V is 2.48 eV and dE/dP is −45.3 meV per GPa.", "The gap stays direct, so the least direct gap has nearly the same slope.", "The remaining notes are on the crystal's structure and ground state.", "In r²SCAN+rVV10, a gap as narrow as this crystal's is often half the real one, or less."]}, "run_times": {"this_property": ["r²SCAN+rVV10 relaxation in a fixed cell, 5 runs (6 atoms, 243 k-points): from 5 s (3 steps) to 10 s (2 steps) on 16 vCPUs, summing to 33 s.", "r²SCAN+rVV10 single point with band energies, 3 runs (6 atoms, 144 k-points, bands at 33 k-points): 9 to 17 s each on 4 vCPUs (Intel Xeon), summing to 42 s.", "Together these used 12 vCPU-minutes."]}}